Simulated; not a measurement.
{"fragment": "SiCl4", "formula": "SiCl4", "covered_by": "F*, 18 in the cell, or 13.2 a nm²", "face": "C54-TiSi₂(111)", "about": "Part of a network of reactions for the thermal atomic layer deposition of TiSi2 on itself. The slab was cut from the crystal at rev-vdW-DF2's lattice (a = 4.805, b = 8.267, c = 8.541 Å), and is 6.9 Å thick, with its lowest 42% of atoms held and Si outermost. In rev-vdW-DF2 it had the lowest surface energy of 26 endings of 9 low-index faces that aren't polar, each in its smallest cell, at chemical potentials midway between those of the film's equilibria with its two neighbouring solids. In rev-vdW-DF2's tests of this slab with Cl, CO and an adatom, a finer k-mesh than the energies' moved an energy of adsorption by up to 0.01 eV (1.1%), a wider cell (where the site was the same) by 0.006 eV (0.5%), and more held layers by 0.04 eV (3.5%), where the percentages are of those energies' mean size. The film is taken to be this form of the crystal, though it may grow in another, or be amorphous.", "method": "Plane-wave PAW DFT in our DFT code. rev-vdW-DF2 made the structures and vibrations, from starts that learned potentials proposed, and r²SCAN+rVV10, optB88-vdW and RPBE are single points on those structures. optB88-vdW is close kin to rev-vdW-DF2, so their agreement shows little. RPBE has no dispersion, so it binds large fragments too weakly, to the slab and to each other. A star marks what is adsorbed. Energies are electronic, with no zero-point energy unless they say so. PET-MAD ran with D3 dispersion. The slab is Ti24Si48, with its lowest 30 atoms held, in a cell of 1.36 nm² by 27.5 Å, with a dipole correction. Its k-mesh is 2×2 shifted for structures and 3×3 for energies, which are extrapolated from a Gaussian smearing of 0.2 eV. Each energy had a search for lower electronic states. rev-vdW-DF2's also tested for a magnet, and the other methods have spin only where it found one. In a bond or a structure the slab's atoms are marked (s) and the layer's (l), and z is from the slab's highest atom under the layer alone. Atoms count as bonded within 1.22 times the sum of their covalent radii plus 0.1 Å, and hollows of different stacking aren't told apart. Wavenumbers are with the slab held still, so by the reduced mass the stretch of a bond to one of its atoms is too low, by up to about half where that atom is much the lighter. The layer is held still too, so the stretch of a heavy atom's bond to one of its light atoms can be several times too low. The layer's copies are spectators, and whatever the equation names is added to them. Every structure has that same count, which stay whole on the slab but are arranged anew, and its energy is taken against the layer alone, as its own search arranged it, which needn't be the lowest way. What is added can squeeze the spectators into the rest of a small cell, which can cost more than on a wide face at this coverage. Only a metal atom that is added, bare or in a complex, may bond to spectators, and not if one of its ligands is their like. Any other bond to one counts as another species, and so as another step. Whether such a layer would form, or last at a process's temperature, isn't tested here.", "the_layer_alone_in_rev-vdW-DF2": {"copies_by_their_bonds": {"F to 1 Si and 1 Ti": 10, "F to 1 Si": 8}, "it_rebuilds_the_face": "It moves atoms of the slab by up to about 1.6 Å."}, "known_errors": ["Against 9 binding energies of H, O and small molecules on Ru, Rh and Ir, derived from measurements, the mean absolute error was 0.33 eV (29% of the mean size) in rev-vdW-DF2, 0.49 (43%) in r²SCAN+rVV10, 0.33 (29%) in optB88-vdW and 0.29 (25%) in RPBE. In rev-vdW-DF2, all of them were too strong. RPBE's error is mostly that of NH₃ and two alkanes, which it binds too weakly or not at all. In rev-vdW-DF2, 7 differences between them of over 0.2 eV (0.61 on average) were 25% off, and 100% had the right sign. So rev-vdW-DF2 missed our pass mark (0.2 eV and 25%, with differences under 50% off and 85% right in sign). Trends between faces are barely tested. No measured case had a halogen, a precursor or a large ligand, or was on Mo or a compound.", "That check is of clean faces. Among spectators only two values were checked, water's binding among O on Ru and CO's barrier to burning among O on Rh (with 0.44 of a layer, against the measured 0.5), and the mean absolute error was 0.18 eV (20% of the mean size) in rev-vdW-DF2, 0.33 (37%) in r²SCAN+rVV10, 0.18 (21%) in optB88-vdW and 0.27 (30%) in RPBE. These are too few for a pass.", "A lower arrangement may exist. A fragment that is no step's reactant has seldom had such a start.", "Of 161 random states and tops on covered faces, a search twice as long from another seed found one lower by over 0.1 eV for 29 (18%), by 1.12 eV at most, and only a higher one for 25. It found one for 1 of the 2 that had none.", "In 14 random cases with no spin in the narrower cells, VASP's r²SCAN+rVV10 gave the saddles' heights over their two ends within 0.008 eV of this program's on average (1.0% of their mean size), and 0.04 eV at worst."], "search": "The learned potential PET-MAD relaxed 112 starts, and then 96 changes to the lowest. The starts brought the free molecule down onto the layer or into a hole in it, or took its poses from the clean face, so a lower form may lie behind a barrier. Some were set aside, as one of the slab's atoms left its site (16 starts). Another learned potential relaxed the lowest again. DFT relaxed 4 of the proposed structures.", "reaction": "SiCl4(g) → SiCl4*", "its_energy_eV": {"covered": {"rev-vdW-DF2": -0.34, "r²SCAN+rVV10": -0.37, "optB88-vdW": -0.5, "RPBE": 0.16, "range": "0.66 eV, 193% of their mean size (0.16 eV without RPBE)", "signs": "differ, but only by RPBE's"}, "clean": {"rev-vdW-DF2": -0.38, "r²SCAN+rVV10": -0.39, "optB88-vdW": -0.49, "RPBE": 0.21}}, "rise_from_the_clean_face_eV": {"rev-vdW-DF2": 0.05, "r²SCAN+rVV10": 0.02, "optB88-vdW": -0.01, "RPBE": -0.05, "range": "0.10 eV, of values near zero (0.06 eV without RPBE)", "signs": "differ, but only by RPBE's"}, "in_rev-vdW-DF2": {"bonded": "it lies clear of the slab", "bonded_on_the_clean_face": "no bond to the slab", "bonds_to_the_slab_Å": "none, and the nearest contact is 3.94 Å", "own_bonds_Å": {"Cl1–Si2": 2.04, "Si2–Cl3": 2.03, "Si2–Cl4": 2.04, "Si2–Cl5": 2.04}, "bader_charge_e": 0.03, "bader_charges_e": {"Cl1": -0.71, "Si2": 2.87, "Cl3": -0.72, "Cl4": -0.71, "Cl5": -0.71}, "work_function_eV": {"the_layer_alone": 6.33, "with_it": 6.29}, "wavenumbers_cm-1": "9 15 24 34 37 45 140 142 207 208 209 396 584 585 595", "to_the_nearest_spectators_Å": ["Cl4–F(l) 3.28", "Cl4–F(l) 3.32", "Cl1–F(l) 3.38"], "structure_Å": "Cl1 0.00 0.00 2.53; Si2 -1.16 1.45 3.37; Cl3 -1.10 1.28 5.39; Cl4 -3.08 1.23 2.72; Cl5 -0.48 3.29 2.82; F(l) -5.35 2.22 0.57; F(l) -2.72 0.54 -0.51; F(l) 1.86 2.00 0.54"}, "doubts": ["Some of these results are doubtful; see the notes after them."], "notes_on_the_results": {"doubts": ["SiCl4*, with the layer, moves an atom of the slab by about 2.05 Å, so it doesn't simply lie on the face as that was cut.", "The layer itself may not last. In rev-vdW-DF2 a structure of it in which one of the slab's atoms left its site lay 0.96 eV lower, and was set aside."]}, "run_times": ["a search for a fragment's layers with the learned potential PET-MAD (102 atoms): 4,499 s on 16 vCPUs (AMD EPYC).", "anneals by molecular dynamics, and relaxations with a learned potential, and not DFT (90 atoms): 86 s on one shared H100.", "relaxations with a learned potential, and not DFT, 2 runs (90 to 95 atoms): 1 to 2 s each on one shared H100.", "rev-vdW-DF2 relaxation of a slab in our DFT code, 9 runs (90 to 95 atoms): 71 to 436 s each on 16 vCPUs (AMD EPYC, Intel Xeon).", "rev-vdW-DF2 single point on a slab in our DFT code, with a search for lower electronic states, 6 runs (90 to 95 atoms): 34 to 486 s each on 16 vCPUs (AMD EPYC, Intel Xeon).", "a search for a fragment's poses with the learned potential PET-MAD (77 atoms): 697 s on 16 vCPUs (AMD EPYC).", "a search for a fragment's poses among spectators with the learned potential PET-MAD (95 atoms): 1,357 s on 16 vCPUs (AMD EPYC).", "r²SCAN+rVV10 single point on a slab in our DFT code, with a search for lower electronic states, 3 runs (90 to 95 atoms): 166 to 176 s each on 16 vCPUs (AMD EPYC).", "optB88-vdW single point on a slab in our DFT code, with a search for lower electronic states, 3 runs (90 to 95 atoms): 47 to 66 s each on 16 vCPUs (AMD EPYC).", "RPBE single point on a slab in our DFT code, with a search for lower electronic states, 3 runs (90 to 95 atoms): 36 to 63 s each on 16 vCPUs (AMD EPYC, Intel Xeon).", "rev-vdW-DF2 force constants of an adsorbate by finite differences in our DFT code (95 atoms): 454 s on 16 vCPUs (AMD EPYC)."]}